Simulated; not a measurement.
{"formula": "La2Zn5Al3", "space_group": "P-4m2", "property": "plasma frequency and Fermi velocity", "method": {"name": "r²SCAN", "program": "The DFT code and BoltzTraP2 26.3.1", "known_error": "In our tests on 28 metals, its plasma frequencies missed the measured ones by 13% in the median and were mostly too high, most of all in the magnets Fe and FeSn, at 1.7 and 2.6 times the measured."}, "notes": ["BoltzTraP2 interpolated the bands from 1650 irreducible k-points. The sums over the Fermi surface are at 300 K, without spin–orbit coupling. The plasma frequency is Drude's, unscreened. All electrons are taken to have one mean free path λ, which isn't calculated. Correlations that make electrons heavier are left out."], "values": {"plasma_frequency_eV": 4.29, "rms_fermi_velocity_1e5_m_per_s": 5.87, "resistivity_times_mean_free_path_1e-16_ohm_m2": 16.5, "lowest_plasma_frequency_eV": 3.91, "highest_plasma_frequency_eV": 4.47, "resistivity_times_mean_free_path_along_best_axis_1e-16_ohm_m2": 15.2, "resistivity_times_mean_free_path_along_worst_axis_1e-16_ohm_m2": 19.7}, "structure": {"cell": {"a": 4.34, "c": 10.563}, "sites": [["La", "2g", 0, 0.5, 0.2435], ["Zn", "1a", 0, 0, 0], ["Zn", "1b", 0.5, 0.5, 0], ["Zn", "1c", 0.5, 0.5, 0.5], ["Zn", "2g", 0, 0.5, 0.8776], ["Al", "1d", 0, 0, 0.5], ["Al", "2g", 0, 0.5, 0.6417]], "relaxed_in": "r²SCAN", "starting_structure": "a calculated one from the Alexandria database"}, "ground_state": {"method": "r²SCAN", "program": "dft", "energy_above_hull_meV_per_atom": 48, "magnetic_order": "none"}, "notes_on_the_results": {"notes": ["The plasma frequency is 4.47 eV in the ab plane and 3.91 along c, with a root mean square of 4.29. On their own k-mesh, these sums have 0.41 states per eV and atom at the Fermi level.", "The resistivity times λ is 15.2 × 10⁻¹⁶ Ω m² in the ab plane and 19.7 along c, with a harmonic mean of 16.5.", "The remaining notes are on the crystal's structure and ground state.", "Another structure of this formula, one from Alexandria in space group Ibam, lies 30 meV per atom below the crystal."]}, "run_times": {"this_property": ["r²SCAN single point with band energies (10 atoms, 256 k-points, bands at 50 k-points): 29 s on 4 vCPUs (Intel Xeon).", "r²SCAN single point with band energies, 8 runs (10 atoms, 256 k-points): from 8 s (bands at 115 k-points) to 36 s (bands at 1,650 k-points) on 16 vCPUs, summing to 2.4 min.", "BoltzTraP2, band interpolation and Boltzmann transport, 5 runs (10 atoms, 5 bands): from 4 s (50 irreducible k-points) to 22 s (1,650 irreducible k-points) on 4 vCPUs (Intel Xeon), summing to 42 s.", "Together these used 42 vCPU-minutes."]}}